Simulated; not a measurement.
{"step": "CH2C* + O* → CHC* + OH*", "face": "Co(0001)", "about": "Part of a network of reactions for the thermal atomic layer deposition of Co on itself. The slab was cut from the crystal at rev-vdW-DF2's lattice (a = 2.478, c = 4.003 Å), and is 6.0 Å thick, with its lowest 50% of atoms held. It's a magnet in rev-vdW-DF2, with up to 1.7 μB on an atom, and the learned potentials that proposed its structures take no spin. In rev-vdW-DF2's tests of this slab with Cl, CO and an adatom, a finer k-mesh than the energies' moved an energy of adsorption by up to 0.02 eV (1.2%), a wider cell (where the site was the same) by 0.01 eV (0.7%), and more held layers by 0.02 eV (0.9%), where the percentages are of those energies' mean size. r²SCAN+rVV10 makes the clean slab a stronger magnet than rev-vdW-DF2 does (1.80 μB an atom against 1.67), and can stand apart on it: counted from CH₄ and H₂, it puts a C atom 0.67 eV higher, against at most 0.13 on the pure metals without spin.", "method": "Plane-wave PAW DFT in our DFT code. rev-vdW-DF2 made the structures and vibrations, from starts that learned potentials proposed, and r²SCAN+rVV10, optB88-vdW and RPBE are single points on those structures. optB88-vdW is close kin to rev-vdW-DF2, so their agreement shows little, and RPBE has no dispersion, so it binds large fragments too weakly. A star marks what is adsorbed. Each fragment is alone in its cell on a clean face, where a film that grows is crowded and rough. Energies are electronic, with no zero-point energy unless they say so. The slab is Co64, with its lowest 32 atoms held, in a cell of 0.85 nm² by 22.5 Å, with a dipole correction. Its k-mesh is 2×2 shifted for structures and 3×3 shifted for energies, which are extrapolated from a Gaussian smearing of 0.2 eV. Each energy had a search for lower electronic states. rev-vdW-DF2's also tested for a magnet, and the other methods have spin only where it found one. Wavenumbers are with the slab held still, so by the reduced mass the stretch of a bond to one of its atoms is too low, by up to about half where that atom is much the lighter. Reactants and products are each at their lowest found, and apart, from runs that aren't among those timed here. Atoms count as bonded within 1.22 times the sum of their covalent radii plus 0.1 Å, and hollows of different stacking aren't told apart.", "search": "The learned potential PET-MAD began 18 scans and 40 guesses with the bonds half made, and refined the lowest, which it also tried at 24 other places. Another learned potential climbed from 32 copies of the lowest tops. DFT tried 3 of the lowest paths, and a lower one may exist. Moves between sites and conformers are taken to be faster than the step. One calculator jumped between all these structures, which is the likely cause of any warning on its trajectory's energy.", "known_errors": ["Against 15 barriers of small molecules on Ru, Rh, Ir and NiAl, derived from measurements (three are those of functionals that match molecular beams, one of them RPBE), the mean absolute error was 0.41 eV (46% of the mean size) in rev-vdW-DF2, 0.50 (55%) in r²SCAN+rVV10, 0.35 (39%) in optB88-vdW and 0.16 (18%) in RPBE. On average rev-vdW-DF2 put the 7 from the gas 0.56 eV (77%) too low, the 5 splittings on the surface 0.29 eV (31%) too low and the 3 recombinations 0.28 eV (22%) too high. In rev-vdW-DF2, 29 differences between them of over 0.2 eV (0.87 on average) were 58% off, and 86% had the right sign. So rev-vdW-DF2 missed our pass mark (0.2 eV and 25%, with differences under 50% off and 85% right in sign). RPBE met it. Trends between faces are barely tested. No measured case had a halogen, a precursor or a large ligand, or was on Mo or a silicide.", "A random 162 steps were searched again on PET-MAD alone, about three times as hard and from another seed. In rev-vdW-DF2 its top was over 0.1 eV lower (about 14% of a typical barrier) in 24, and that much higher in 11. Only 10 of the lower ones were converged saddles that lead to the products, and those were at most 0.5 eV lower.", "As a test of the program alone, VASP made r²SCAN+rVV10 single points on the same structures for 1099 steps of smaller fragments without spin. Its barriers differed from our DFT code's by a mean 0.004 eV (0.6% of their mean size), and by at most 0.03."], "outcome": "The top is a saddle that was converged on DFT's forces, with a negative curvature along its mode. DFT relaxations from its two sides gave the structures before and after it. Those could stop at 0.05 eV/Å, so either may be a shelf and no true minimum.", "top_above_the_reactants_eV": {"rev-vdW-DF2": 1.37, "r²SCAN+rVV10": 1.2, "optB88-vdW": 1.48, "RPBE": 1.51, "range": "0.31 eV, 22% of their mean size (0.28 eV without RPBE)"}, "reaction_energy_eV": {"rev-vdW-DF2": 0.1, "r²SCAN+rVV10": -0.29, "optB88-vdW": 0.19, "RPBE": 0.22, "range": "0.51 eV, 255% of their mean size (0.48 eV without RPBE)", "signs": "differ"}, "rates": {"about": "By transition-state theory, at kT/h over the highest in free energy of the top and the two sides, with no tunnelling, diffusion or count of equivalent paths. Where two fragments meet, a constant is per site, and is to be multiplied by both coverages. The adsorbate's atoms vibrate harmonically on a rigid slab, with imaginary modes and those under 50 cm⁻¹ raised to that, which understates the entropy of what is loosely bound.", "°C": [200, 300, 400], "forward": {"rev-vdW-DF2_zero_point_change_to_the_top_eV": -0.18, "rev-vdW-DF2_prefactor_over_the_top_at_300_°C_per_s": "7.8e+12", "log10_rate_constant_per_s": {"rev-vdW-DF2": [0.1, 2.4, 4.0], "r²SCAN+rVV10": [2.0, 3.9, 5.3], "optB88-vdW": [-1.1, 1.4, 3.2], "RPBE": [-1.3, 1.2, 3.0], "range": [3.3, 2.7, 2.3], "range_without_RPBE": [3.1, 2.5, 2.1]}}, "backward": {"rev-vdW-DF2_zero_point_change_to_the_top_eV": -0.14, "rev-vdW-DF2_prefactor_over_the_top_at_300_°C_per_s": "6.6e+12", "log10_rate_constant_per_s": {"rev-vdW-DF2": [0.8, 2.9, 4.4], "r²SCAN+rVV10": [-1.5, 1.0, 2.8], "optB88-vdW": [0.5, 2.7, 4.2], "RPBE": [0.6, 2.7, 4.3], "range": [2.3, 1.9, 1.6], "range_without_RPBE": [2.3, 1.9, 1.6]}}}, "in_rev-vdW-DF2": {"apart": {"CH2C*": "C to 3 Co; C to 1 Co", "O*": "O to 3 Co", "CHC*": "C to 3 Co (×2)", "OH*": "O to 3 Co"}, "along_the_path": {"before": {"eV_against_the_top_on_the_structures_mesh": -1.23, "parting_C2–H3_Å": 1.1, "forming_H3–O5_Å": 3.02, "bonded": "C to 3 Co; C to 1 Co; O to 3 Co"}, "top": {"eV_against_the_top_on_the_structures_mesh": 0.0, "parting_C2–H3_Å": 1.43, "forming_H3–O5_Å": 1.29, "bonded": "C to 3 Co; C to 2 Co; O to 3 Co"}, "after": {"eV_against_the_top_on_the_structures_mesh": -1.0, "parting_C2–H3_Å": 3.12, "forming_H3–O5_Å": 0.97, "bonded": "C to 3 Co (×2); O to 3 Co"}}, "at_the_top": {"bonds_to_the_slab_Å": {"C1–Co(s)": [1.83, 1.91, 1.93], "C2–Co(s)": [2.1, 2.25], "O5–Co(s)": [1.89, 1.96, 2.04]}, "own_bonds_Å": {"C1–C2": 1.38, "C2–H4": 1.1}, "bader_charge_e": -1.48, "bader_charges_e": {"C1": -0.54, "C2": -0.41, "H3": 0.37, "H4": 0.1, "O5": -1.0}, "work_function_eV": {"clean": 5.21, "with_it": 5.04}, "d_band_centre_of_the_bonded_atoms_when_clean_eV": -1.39, "moment_of_the_cell_μB": {"clean": 106.89, "with_it": 105.45}, "largest_move_of_a_slab_atom_Å": 0.13, "wavenumbers_cm-1": "1570i 209 239 304 349 394 411 465 494 646 853 1073 1234 1352 2992", "structure_Å": "C1 0.00 0.00 1.20; C2 -0.22 -1.27 1.71; H3 0.71 -2.36 1.69; H4 -0.69 -1.46 2.69; O5 1.35 -3.43 1.37; Co(s) -1.33 -0.73 0.01; Co(s) 1.33 -0.68 0.01; Co(s) -0.01 1.47 0.10; Co(s) -0.11 -2.81 0.08; Co(s) 1.22 -4.94 0.13; Co(s) 2.54 -2.82 0.04"}}, "run_times": ["a search for a fragment's poses with the learned potential PET-MAD (68 atoms): 137 s on 16 vCPUs (AMD EPYC).", "a search for a step's saddles with the learned potential PET-MAD (69 atoms): 2,077 s on 16 vCPUs (Intel Xeon).", "rev-vdW-DF2 search for a saddle and its ends in our DFT code, with the learned potential PET-MAD choosing the steps, 2 runs (69 atoms): 722 to 864 s each on 16 vCPUs (AMD EPYC).", "rev-vdW-DF2 relaxation of a slab in our DFT code (64 atoms): 82 s on 16 vCPUs (Intel Xeon).", "rev-vdW-DF2 single point on a slab in our DFT code, with a search for lower electronic states, 3 runs (64 to 69 atoms): 138 to 294 s each on 16 vCPUs (AMD EPYC, Intel Xeon).", "r²SCAN+rVV10 single point on a slab in our DFT code, with a search for lower electronic states, 2 runs (64 to 69 atoms): 241 to 891 s each on 16 vCPUs (AMD EPYC, Intel Xeon).", "optB88-vdW single point on a slab in our DFT code, with a search for lower electronic states, 2 runs (64 to 69 atoms): 154 to 277 s each on 16 vCPUs (AMD EPYC, Intel Xeon).", "RPBE single point on a slab in our DFT code, with a search for lower electronic states, 2 runs (64 to 69 atoms): 124 to 414 s each on 16 vCPUs (AMD EPYC, Intel Xeon).", "searches for saddles and their ends with a learned potential, and not DFT (69 atoms): 14 s on one shared H100.", "rev-vdW-DF2 force constants of an adsorbate by finite differences in our DFT code (69 atoms): 1,231 s on 16 vCPUs (Intel Xeon)."]}